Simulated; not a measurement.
{"step": "SiH3Cl* → SiH2Cl* + H*", "covered_by": "Cl*, 6 in the cell, or 5.7 a nm²", "face": "δ-Ni₂Si(100)", "about": "Part of a network of reactions for the thermal atomic layer deposition of Ni2Si on itself. The slab was cut from the crystal at rev-vdW-DF2's lattice (a = 5.016, b = 3.715, c = 7.040 Å), and is 6.9 Å thick, with its lowest 44% of atoms held and Ni outermost. In rev-vdW-DF2 it had the lowest surface energy, by only 1 to 3%, of 57 endings of 9 low-index faces that aren't polar, each in its smallest cell, at chemical potentials midway between those of the film's equilibria with its two neighbouring solids. In rev-vdW-DF2's tests of this slab with Cl, CO and an adatom, a finer k-mesh than the energies' moved an energy of adsorption by up to 0.007 eV (0.5%), a wider cell (where the site was the same) by 0.009 eV (0.7%), and more held layers by 0.07 eV (5.0%), where the percentages are of those energies' mean size. The film is taken to be this form of the crystal, though it may grow in another, or be amorphous.", "method": "Plane-wave PAW DFT in our DFT code. rev-vdW-DF2 made the structures and vibrations, from starts that learned potentials proposed, and r²SCAN+rVV10, optB88-vdW and RPBE are single points on those structures. optB88-vdW is close kin to rev-vdW-DF2, so their agreement shows little. RPBE has no dispersion, so it binds large fragments too weakly, to the slab and to each other. A star marks what is adsorbed. Energies are electronic, with no zero-point energy unless they say so. PET-MAD ran with D3 dispersion. The slab is Ni48Si24, with its lowest 32 atoms held, in a cell of 1.05 nm² by 22.5 Å, with a dipole correction. Its k-mesh is 2×2 shifted for structures and 3×3 for energies, which are extrapolated from a Gaussian smearing of 0.2 eV. Each energy had a search for lower electronic states. rev-vdW-DF2's also tested for a magnet, and the other methods have spin only where it found one. In a bond or a structure the slab's atoms are marked (s) and the layer's (l), and z is from the slab's highest atom under the layer alone. Atoms count as bonded within 1.22 times the sum of their covalent radii plus 0.1 Å, and hollows of different stacking aren't told apart. Wavenumbers are with the slab held still, so by the reduced mass the stretch of a bond to one of its atoms is too low, by up to about half where that atom is much the lighter. The layer is held still too, so the stretch of a heavy atom's bond to one of its light atoms can be several times too low. The layer's copies are spectators, and whatever the equation names is added to them. Every structure has that same count, which stay whole on the slab but are arranged anew, and its energy is taken against the layer alone, as its own search arranged it, which needn't be the lowest way. What is added can squeeze the spectators into the rest of a small cell, which can cost more than on a wide face at this coverage. Only a metal atom that is added, bare or in a complex, may bond to spectators, and not if one of its ligands is their like. Any other bond to one counts as another species, and so as another step. Whether such a layer would form, or last at a process's temperature, isn't tested here. Each reactant and product is at its lowest found, in a cell of its own with the whole layer. But SiH3Cl* was sought by landing the free molecule, so a lower form may lie behind a barrier. A path may pass through such a form, and the values still count from the given one.", "the_layer_alone_in_rev-vdW-DF2": {"copies_by_their_bonds": {"Cl to 2 Ni": 4, "Cl to 1 Ni and 1 Si": 2}}, "search": "The learned potential PET-MAD began 18 scans and 40 guesses with the bonds half made, tried tops in 64 further arrangements of the spectators, and refined the lowest. DFT tried 3 of its lowest paths, and a lower one may exist. Moves between sites, of the spectators too, are taken to be faster than the step.", "known_errors": ["Against 15 barriers of small molecules on Ru, Rh, Ir and NiAl, derived from measurements (three are those of functionals that match molecular beams, one of them RPBE), the mean absolute error was 0.41 eV (46% of the mean size) in rev-vdW-DF2, 0.50 (55%) in r²SCAN+rVV10, 0.35 (39%) in optB88-vdW and 0.16 (18%) in RPBE. On average rev-vdW-DF2 put the 7 from the gas 0.56 eV (77%) too low, the 5 splittings on the surface 0.29 eV (31%) too low and the 3 recombinations 0.28 eV (22%) too high. In rev-vdW-DF2, 29 differences between them of over 0.2 eV (0.87 on average) were 58% off, and 86% had the right sign. So rev-vdW-DF2 missed our pass mark (0.2 eV and 25%, with differences under 50% off and 85% right in sign). RPBE met it. Trends between faces are barely tested. No measured case had a halogen, a precursor or a large ligand, or was on Mo or a silicide.", "That check is of clean faces. Among spectators only two values were checked, water's binding among O on Ru and CO's barrier to burning among O on Rh (with 0.44 of a layer, against the measured 0.5), and the mean absolute error was 0.18 eV (20% of the mean size) in rev-vdW-DF2, 0.33 (37%) in r²SCAN+rVV10, 0.18 (21%) in optB88-vdW and 0.27 (30%) in RPBE. These are too few for a pass.", "A lower arrangement may exist. A fragment that is no step's reactant has seldom had such a start.", "Of 161 random states and tops on covered faces, a search twice as long from another seed found one lower by over 0.1 eV for 29 (18%), by 1.12 eV at most, and only a higher one for 25. It found one for 1 of the 2 that had none.", "In 14 random cases with no spin in the narrower cells, VASP's r²SCAN+rVV10 gave the saddles' heights over their two ends within 0.008 eV of this program's on average (1.0% of their mean size), and 0.04 eV at worst."], "outcome": "The top is a saddle that was converged on DFT's forces, with a negative curvature along its mode. DFT relaxations from its two sides gave the structures before and after it. Those could stop at 0.05 eV/Å, so either may be a shelf and no true minimum.", "top_above_the_reactants_eV": {"covered": {"rev-vdW-DF2": 0.37, "r²SCAN+rVV10": 0.39, "optB88-vdW": 0.38, "RPBE": 0.51, "range": "0.14 eV, 34% of their mean size (0.02 eV without RPBE)"}, "clean": {"rev-vdW-DF2": 0.04, "r²SCAN+rVV10": 0.04, "optB88-vdW": 0.05, "RPBE": 0.05}}, "top_above_the_free_molecule_eV": {"covered": {"rev-vdW-DF2": -1.05, "r²SCAN+rVV10": -1.35, "optB88-vdW": -0.94, "RPBE": 0.06, "range": "1.41 eV, 166% of their mean size (0.41 eV without RPBE)", "signs": "differ, but only by RPBE's"}, "clean": {"rev-vdW-DF2": -1.8, "r²SCAN+rVV10": -2.08, "optB88-vdW": -1.65, "RPBE": -1.02}}, "top_above_the_products_eV": {"covered": {"rev-vdW-DF2": 0.6, "r²SCAN+rVV10": 0.65, "optB88-vdW": 0.62, "RPBE": 0.59, "range": "0.06 eV, 10% of their mean size (0.05 eV without RPBE)"}, "clean": {"rev-vdW-DF2": 0.41, "r²SCAN+rVV10": 0.53, "optB88-vdW": 0.29, "RPBE": 0.41}}, "reaction_energy_eV": {"covered": {"rev-vdW-DF2": -0.23, "r²SCAN+rVV10": -0.26, "optB88-vdW": -0.24, "RPBE": -0.08, "range": "0.18 eV, 89% of their mean size (0.03 eV without RPBE)", "signs": "agree"}, "clean": {"rev-vdW-DF2": -0.38, "r²SCAN+rVV10": -0.49, "optB88-vdW": -0.24, "RPBE": -0.37}}, "rise_of_the_top_from_the_clean_face_eV": {"rev-vdW-DF2": 0.76, "r²SCAN+rVV10": 0.73, "optB88-vdW": 0.71, "RPBE": 1.07, "range": "0.36 eV, 44% of their mean size (0.05 eV without RPBE)", "signs": "agree"}, "entrance": "PET-MAD pressed the molecule through the layer onto the slab and lifted it off in several ways, and DFT relaxed only the highest point of the lowest one or two, with the height of its centre held and springs that keep its bonds from stretching far, which can raise it. A point whose layer then moved by over 0.8 Å is passed over, so the easiest way in may be lower. It lay 2.5 Å from the slab, and at -0.40 eV against the free molecule in rev-vdW-DF2. So no clear barrier over the gas was seen, but the potential may hide one further in. In rev-vdW-DF2 it takes 0.5 eV/Å to hold it there, so it's on a steep slope, and the top lies elsewhere.", "rates": {"about": "By transition-state theory, at kT/h over the highest in free energy of the top and the two sides, with no tunnelling, diffusion or count of equivalent paths. Where two fragments meet, a constant is per site, and is to be multiplied by both coverages. The adsorbate's atoms vibrate harmonically on a rigid slab, with imaginary modes and those under 50 cm⁻¹ raised to that, which understates the entropy of what is loosely bound. They leave out the layer's own vibrations and the entropy of its arrangements.", "°C": [200, 300, 400], "forward": {"rev-vdW-DF2_zero_point_change_to_the_top_eV": -0.03, "rev-vdW-DF2_prefactor_over_the_top_at_300_°C_per_s": "7.6e+12", "log10_rate_constant_per_s": {"rev-vdW-DF2": [9.2, 9.9, 10.4], "r²SCAN+rVV10": [9.0, 9.7, 10.2], "optB88-vdW": [9.1, 9.8, 10.3], "RPBE": [7.8, 8.7, 9.4], "range": [1.4, 1.2, 1.0], "range_without_RPBE": [0.2, 0.2, 0.2]}}, "backward": {"rev-vdW-DF2_zero_point_change_to_the_top_eV": -0.02, "rev-vdW-DF2_prefactor_over_the_top_at_300_°C_per_s": "7.0e+12", "log10_rate_constant_per_s": {"rev-vdW-DF2": [6.6, 7.7, 8.5], "r²SCAN+rVV10": [6.0, 7.3, 8.1], "optB88-vdW": [6.4, 7.5, 8.4], "RPBE": [6.7, 7.8, 8.6], "range": [0.7, 0.5, 0.5], "range_without_RPBE": [0.6, 0.4, 0.4]}}, "from_the_gas": {"about": "Of an ideal gas that is trapped at every collision, and then either leaves or takes this step, on 15 sites a nm². It assumes a free way to where the path begins, which may be a ready hole in the layer, so the real chance may be orders of magnitude lower.", "collisions_per_site_and_s_at_10_Pa": [9900.0, 9000.0, 8300.0], "log10_chance_per_collision_if_the_way_in_is_free": {"rev-vdW-DF2": [0.0, 0.0, 0.0], "r²SCAN+rVV10": [0.0, 0.0, 0.0], "optB88-vdW": [0.0, 0.0, 0.0], "RPBE": [-4.5, -4.3, -4.1], "range": [4.5, 4.3, 4.1], "range_without_RPBE": [0.0, 0.0, 0.0]}}}, "in_rev-vdW-DF2": {"apart": {"SiH3Cl*": "Si to 2 Ni; H to 1 Ni (×2)", "H*": "H to 2 Ni", "SiH2Cl*": "Si to 2 Ni; Cl to 1 Ni"}, "along_the_path": {"before": {"eV_against_the_top_on_the_structures_mesh": -0.1, "parting_Si1–H4_Å": 1.79, "bonded": "Si to 2 Ni; H to 1 Ni; Cl to 1 Ni"}, "top": {"eV_against_the_top_on_the_structures_mesh": 0.0, "parting_Si1–H4_Å": 2.5, "bonded": "Si to 2 Ni; H to 1 Ni and 1 Si; Cl to 1 Ni"}, "after": {"eV_against_the_top_on_the_structures_mesh": -0.04, "parting_Si1–H4_Å": 2.75, "bonded": "Si to 2 Ni; H to 2 Ni; Cl to 1 Ni"}}, "at_the_top": {"bonds_to_the_slab_Å": {"Si1–Ni(s)": [2.31, 2.44], "H4–Ni(s)": [1.52], "H4–Si(s)": [1.84], "Cl5–Ni(s)": [2.26]}, "own_bonds_Å": {"Si1–H2": 1.49, "Si1–H3": 1.49, "Si1–Cl5": 2.2}, "bader_charge_e": -0.09, "bader_charges_e": {"Si1": 2.0, "H2": -0.61, "H3": -0.6, "H4": -0.26, "Cl5": -0.62}, "work_function_eV": {"the_layer_alone": 5.86, "with_it": 5.59}, "wavenumbers_cm-1": "271i 56 86 146 209 277 382 479 631 674 747 876 1757 2170 2200", "to_the_nearest_spectators_Å": ["H3–Cl(l) 2.76", "H2–Cl(l) 2.78", "Si1–Cl(l) 3.61"], "structure_Å": "Si1 0.00 0.00 1.55; H2 1.19 -0.52 2.27; H3 -0.53 1.24 2.17; H4 1.87 0.53 -0.02; Cl5 -1.51 -1.48 2.16; Ni(s) 0.49 0.44 -0.67; Ni(s) -1.24 -1.33 -0.07; Si(s) 2.03 2.22 -0.73; Cl(l) -2.83 2.62 1.49; Cl(l) 2.77 -2.66 1.48; Cl(l) 2.40 2.70 1.47"}}, "doubts": ["Some of these results are doubtful; see the notes after them."], "notes_on_the_results": {"doubts": ["On PET-MAD 8 of 40 starts of SiH3Cl* on the clean face broke up, so it may split as it lands. Its state is only the lowest that stayed whole."]}, "run_times": ["a search for a fragment's layers with the learned potential PET-MAD (86 atoms): 2,637 s on 16 vCPUs (AMD EPYC).", "anneals by molecular dynamics, and relaxations with a learned potential, and not DFT (78 atoms): 63 s on one shared H100.", "relaxations with a learned potential, and not DFT (78 atoms): 1 s on one shared H100.", "rev-vdW-DF2 relaxation of a slab in our DFT code, 4 runs (78 atoms): 54 to 76 s each on 16 vCPUs (AMD EPYC).", "rev-vdW-DF2 single point on a slab in our DFT code, with a search for lower electronic states, 3 runs (78 to 83 atoms): 32 to 285 s each on 16 vCPUs (AMD EPYC, Intel Xeon).", "a search for a fragment's poses with the learned potential PET-MAD (77 atoms): 383 s on 16 vCPUs (AMD EPYC).", "a search for a step's saddles with the learned potential PET-MAD, 2 runs (77 to 83 atoms): 517 to 880 s each on 16 vCPUs (AMD EPYC).", "a search for a fragment's poses among spectators with the learned potential PET-MAD (83 atoms): 848 s on 16 vCPUs (Intel Xeon).", "rev-vdW-DF2 search for a saddle and its ends in our DFT code, with the learned potential PET-MAD choosing the steps (83 atoms): 1,227 s on 16 vCPUs (Intel Xeon).", "r²SCAN+rVV10 single point on a slab in our DFT code, with a search for lower electronic states, 2 runs (78 to 83 atoms): 183 to 247 s each on 16 vCPUs (AMD EPYC, Intel Xeon).", "optB88-vdW single point on a slab in our DFT code, with a search for lower electronic states, 2 runs (78 to 83 atoms): 41 to 66 s each on 16 vCPUs (AMD EPYC, Intel Xeon).", "RPBE single point on a slab in our DFT code, with a search for lower electronic states, 2 runs (78 to 83 atoms): 37 to 54 s each on 16 vCPUs (AMD EPYC).", "rev-vdW-DF2 force constants of an adsorbate by finite differences in our DFT code (83 atoms): 515 s on 16 vCPUs (Intel Xeon)."]}